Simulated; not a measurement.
{"formula": "Cu2InTe2S", "space_group": "Cc", "property": "band gap", "method": {"name": "HSE06, without phonons or spin–orbit coupling, but for the values that name the coupling", "program": "dft", "known_error": "In our tests HSE06 closed several narrow gaps, of up to 0.3 eV, and an optical one of 0.75 eV. A zero can also be false where the real crystal has a lower symmetry."}, "notes": ["The calculation keeps the crystal's symmetry, so it could miss a gap that needs orbitals or charges to order, or atoms to pair."], "values": {"band_gap_eV": 0.0, "band_gap_with_spin_orbit_eV": 0.0}, "structure": {"cell": {"a": 7.157, "b": 12.413, "c": 7.079, "beta": 109.24}, "sites": [["Cu", "4a", 0, 0.0981, 0], ["Cu", "4a", 0.0495, 0.2449, 0.4636], ["In", "4a", 0.0194, 0.4012, 0.0127], ["Te", "4a", 0.3799, 0.1015, 0.095], ["Te", "4a", 0.4273, 0.4162, 0.1232], ["S", "4a", 0.3837, 0.2616, 0.6258]], "relaxed_in": "r²SCAN+rVV10", "starting_structure": "a calculated one from the Open Quantum Materials Database"}, "ground_state": {"method": "r²SCAN+rVV10", "program": "dft", "energy_above_hull_meV_per_atom": 34, "band_gap_eV": 0.0, "band_gap_with_spin_orbit_eV": 0.0, "magnetic_order": "none"}, "notes_on_the_results": {"notes": ["When HSE06 is made self-consistent with spin–orbit coupling, there is still no gap."]}, "run_times": {"this_property": ["HSE06 single point with band energies (12 atoms, 4×4×4 k-mesh, bands at 4 k-points): 5.8 min on 16 vCPUs (AMD EPYC).", "HSE06 single point (12 atoms, 4×4×4 k-mesh): 3.3 min on 16 vCPUs (AMD EPYC).", "r²SCAN+SOC single point with band energies (12 atoms, 96 k-points, with a search for the band edges over many further k-points): 65 s on 16 vCPUs (AMD EPYC).", "HSE06+SOC single point with band energies (12 atoms, 4×4×4 k-mesh, bands at 1 k-point): 26 min on 32 vCPUs (AMD EPYC).", "r²SCAN single point (12 atoms, 36 k-points): 16 s on 4 vCPUs (AMD EPYC).", "r²SCAN single point (12 atoms, 288 k-points): 29 s on 16 vCPUs (AMD EPYC).", "r²SCAN single point with band energies (12 atoms, 180 k-points, bands at 260 k-points): 42 s on 16 vCPUs (AMD EPYC).", "Together these used 17 vCPU-hours."]}}